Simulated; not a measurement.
{"material": "amorphous Ga₁₃In₈Se₇₉", "family": "infrared chalcogenide glasses", "design": {"base": "Se", "second": "Ga", "second_percent": 13, "third": "In", "third_percent": 8, "fourth": null, "fourth_percent": 0}, "nominal_atomic_percent": {"Ga": 13.0, "In": 8.0, "Se": 79.0}, "method": "One cell of this glass. A learned potential (a NEP) made a melt of about 100 atoms at 1400 K. The DFT code then cooled it on r²SCAN+rVV10's own forces, from 1200 to 300 K at 14 K/ps under 0.3 GPa, at Γ, with large-core PAW datasets, a cutoff of 300 eV, a smearing of 0.15 eV, steps of 10 fs and a loose convergence of the electrons. It then relaxed the atoms and the volume at 0 K, with its usual datasets. One cell's values scatter about the glass's. The load was chosen to bring six trial glasses near their measured densities when a learned potential cooled them. So fast a quench leaves more disorder than a real glass has, and the composition may really crystallise or unmix. The DFT code calculated the cells in r²SCAN+rVV10 at Γ, without spin. A cell counts as relaxed if no force is over 0.15 eV/Å. A learned potential proposes how the ions follow a strain or a field, and directions in which it slides are pinned. That can leave one cell's modulus a fifth too high. The moduli are Voigt's averages, an upper bound. Neighbours are counted within 0.4 Å of the sum of their covalent radii but not across four-membered rings, and their means are over the atoms. The mean bond length averages each kind of bond's median. The formation energy is from the elements' crystals, in the same build and at the same cutoff but on their own k-meshes, with no correction. The electrons' responses are plain r²SCAN's. ε∞ and the Born charges are by perturbation theory, on a shifted 2×2×2 mesh. The spectrum is the DFT code's, of independent electrons on a 2×2×2 mesh, with the empty bands raised by HSE06's shift. Tauc's line is fitted where α is 100,000 to 400,000 per cm. The index is at 1550 nm, from that spectrum alone. The index leaves out the defects' absorption, below the Tauc gap or under 0.25 eV in r²SCAN. From that cut up to the foot of the range of Tauc's fit, or to 0.2 eV above the cut if that is higher, ε₂ is capped by a curve of Tauc's form, (1 − cut/E)², which is scaled to meet the spectrum there, so that ε₂ falls to zero with no step. That shape is a choice. The cut, and the share of ε₂ that the cap keeps, are the whole glass's. A nearly gapless cell's index can be a fifth from the others'.", "check_against_measurements": "None of these values has been checked against measurements.", "atoms_in_the_cell": {"Ga": 12, "In": 8, "Se": 77}, "density_g_per_cm3": 4.575, "youngs_modulus_gpa": null, "mean_coordination": 2.66, "mean_bond_length_angstrom": 2.473, "formation_energy_ev_per_atom": -0.239, "static_dielectric_constant": 12.202, "refractive_index": 2.692, "tauc_gap_ev": null, "bulk_modulus_gpa": null, "shear_modulus_gpa": null, "electronic_dielectric_constant": 7.435, "hse06_gap_between_levels_at_gamma_ev": 1.777, "failures": [], "structure_relaxed_by_dft": {"cubic_cell_side_angstrom": 14.168, "positions_angstrom": {"Ga": [[9.38, 9.568, 2.983], [5.396, 4.086, 8.662], [3.323, 0.681, 2.958], [12.604, 13.619, 11.017], [5.692, 9.989, 6.95], [7.712, 7.769, 5.684], [0.886, 0.229, 13.651], [2.026, 0.761, 10.495], [10.726, 12.894, 4.93], [2.667, 2.147, 6.857], [13.318, 8.671, 9.757], [11.319, 3.823, 7.708]], "In": [[10.106, 0.403, 8.18], [13.041, 10.974, 2.964], [9.535, 8.497, 8.609], [5.912, 0.352, 7.944], [3.991, 7.043, 7.762], [0.606, 11.171, 12.185], [6.601, 12.733, 4.246], [14.166, 1.068, 3.487]], "Se": [[6.689, 2.677, 2.62], [12.14, 13.496, 3.005], [5.254, 8.005, 5.532], [2.583, 13.411, 12.245], [2.3, 9.753, 4.477], [0.488, 10.896, 9.435], [6.222, 1.711, 5.764], [11.899, 13.232, 6.983], [7.326, 5.221, 12.617], [13.287, 7.837, 4.335], [1.395, 5.073, 4.114], [3.302, 0.358, 8.439], [14.054, 0.574, 9.532], [3.098, 4.331, 12.73], [10.585, 1.366, 0.852], [10.625, 6.73, 13.244], [3.602, 2.963, 2.314], [5.726, 6.947, 12.262], [7.48, 11.757, 0.605], [2.113, 0.556, 5.103], [6.206, 8.607, 13.752], [10.925, 10.463, 4.598], [14.135, 2.367, 13.131], [9.311, 5.747, 11.472], [12.665, 2.819, 4.579], [9.594, 4.084, 4.626], [5.025, 7.948, 1.666], [1.621, 10.013, 0.092], [10.507, 0.656, 10.828], [0.913, 11.608, 4.481], [3.306, 4.981, 9.28], [2.573, 10.871, 8.322], [4.36, 9.386, 9.015], [4.516, 5.765, 1.423], [8.496, 6.185, 7.449], [10.229, 4.789, 2.495], [1.461, 6.841, 6.882], [0.135, 7.053, 12.694], [8.855, 2.39, 13.755], [6.674, 2.375, 9.8], [10.274, 9.59, 0.754], [13.097, 12.964, 13.272], [7.148, 10.607, 2.699], [10.976, 5.52, 5.991], [7.897, 12.686, 10.857], [9.237, 2.701, 7.57], [1.409, 13.821, 1.742], [7.124, 1.275, 0.683], [10.464, 3.114, 11.089], [6.484, 6.25, 8.844], [13.581, 9.566, 0.84], [13.23, 2.308, 6.803], [0.603, 6.895, 10.388], [1.312, 3.584, 2.255], [12.628, 5.528, 13.357], [11.971, 8.18, 7.867], [7.957, 12.957, 8.482], [8.868, 9.084, 11.038], [4.972, 12.131, 6.214], [5.109, 13.519, 2.293], [8.139, 9.923, 6.795], [0.969, 3.628, 7.598], [11.798, 3.245, 1.588], [0.664, 7.007, 2.905], [12.143, 4.255, 9.915], [0.774, 8.911, 6.05], [8.719, 7.395, 3.606], [4.704, 2.683, 13.342], [8.652, 14.084, 4.949], [1.451, 3.163, 11.489], [12.311, 9.789, 11.676], [11.779, 11.494, 10.037], [7.04, 10.521, 10.914], [5.023, 1.489, 11.384], [4.715, 3.452, 6.338], [9.786, 11.891, 0.552], [6.763, 4.89, 2.074]]}}, "notes_on_the_results": {"why_null": "Values of tauc_gap_ev that aren't known to be sound are left out. Values of youngs_modulus_gpa, bulk_modulus_gpa and shear_modulus_gpa that aren't known to be sound are left out."}, "run_times": ["melt and quench on a learned NEP in LAMMPS, and an anneal on PET-MAD-S 1.6, of which only 4 hot melts are used here, 6 runs (97 to 103 atoms): 756 to 872 s each on 4 vCPUs (AMD EPYC, Intel Xeon).", "r²SCAN+rVV10 dynamics in the DFT code, for one of a quench's four stages, 16 runs (97 to 103 atoms): 190 to 252 s each on one H100.", "r²SCAN+rVV10 relaxation, 4 runs (97 to 103 atoms): 96 to 285 s each on 8 vCPUs (AMD EPYC, Intel Xeon).", "r²SCAN optical spectrum and HSE06 levels in the DFT code, 4 runs (97 to 103 atoms): 110 to 209 s each on 16 vCPUs (AMD EPYC, Intel Xeon).", "r²SCAN+rVV10 elastic constants in the DFT code, with the ions' moves proposed by the learned potential PET-MAD-S 1.6, 4 runs (97 to 103 atoms): 225 to 525 s each on 16 vCPUs (AMD EPYC, Intel Xeon).", "r²SCAN response to a field in the DFT code, 4 runs (97 to 103 atoms): 20 to 30 s each on one H100.", "r²SCAN+rVV10 force constants in the DFT code, along moves proposed by the learned potential PET-MAD-S 1.6, 4 runs (97 to 103 atoms): 152 to 225 s each on 16 vCPUs (AMD EPYC, Intel Xeon)."]}